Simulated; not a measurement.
{"formula": "MnC2O4·3H2O", "space_group": "Pcca", "property": "magnetic ordering temperature, exchange couplings and magnons", "method": {"name": "r²SCAN+U+rVV10 (U = 1.7 eV on Mn) fit to collinear orders' energies, with a classical Monte Carlo", "program": "The DFT code and UppASD 6.0.2", "known_error": "On oxides and fluorides with a U it was mostly too low, and came within a quarter of the measured ordering temperature for 7 of 9 in our first test but only 1 of 11 in a second, where it gave 0.1 to 2 times the measured one, and it was far too high for a ferromagnetic iodide."}, "notes": ["These values belong to the calculated collinear order, which may well not be the real one, and another order would have others.", "The couplings are from the energies of collinear orders, with the relaxed crystal held. 14 runs were made, in cells of up to 128 atoms. The k-meshes have 8 to 16 points.", "The model leaves out anisotropy, which can hold a collinear order against a small gain.", "The Curie–Weiss temperature is much rougher than an ordering temperature, and can have the wrong sign where couplings compete.", "A coupling's neighbours are the number of such pairs that an atom of its first site has, on average.", "With the same couplings, quantum spins S would have mean-field and Curie–Weiss temperatures (S + 1)/S times as large as these classical ones.", "With a U the couplings and magnons may still be too strong. Classical spins order too low, which can hide that in the temperature.", "The remaining notes are on the crystal's structure and ground state.", "In our tests on oxides of divalent Mn or Ni, the gap in r²SCAN with a U was mostly too narrow, by up to 1.8 eV.", "r²SCAN+U+rVV10 can choose the wrong magnetic order, or give one to a crystal that really has none."], "caution": "Some of these results are doubtful; see the notes after them.", "values": {"neel_temperature_K": 3.5, "mean_field_temperature_K": 20, "curie_weiss_temperature_K": -19, "model_keeps_the_order": false, "magnon_bandwidth_meV": null, "mean_spins_with_what_they_induce_μB": {"Mn": 5.0}, "chief_couplings": [{"pair": "Mn–Mn", "distance_Å": 5.14, "neighbours": 2, "spins": "parallel", "J_meV": 0.04}, {"pair": "Mn–Mn", "distance_Å": 5.22, "neighbours": 2, "spins": "opposed", "J_meV": -0.01}, {"pair": "Mn–Mn", "distance_Å": 5.72, "neighbours": 2, "spins": "opposed", "J_meV": -2.47}, {"pair": "Mn–Mn", "distance_Å": 6.48, "neighbours": 2, "spins": "parallel", "J_meV": 0.0}, {"pair": "Mn–Mn", "distance_Å": 8.27, "neighbours": 4, "spins": "parallel", "J_meV": 0.0}, {"pair": "Mn–Mn", "distance_Å": 8.32, "neighbours": 4, "spins": "opposed", "J_meV": 0.0}]}, "structure": {"cell": {"a": 9.604, "b": 6.476, "c": 10.286}, "sites": [["Mn", "4d", 0.25, 0, 0.1509], ["H", "8f", 0.0282, 0.416, 0.1806], ["H", "8f", 0.1206, 0.318, 0.7893], ["H", "8f", 0.2439, 0.2279, 0.8779], ["C", "8f", 0.0181, 0.1082, 0.4732], ["O", "4c", 0, 0.512, 0.25], ["O", "8f", 0.0688, 0.1876, 0.1031], ["O", "8f", 0.1305, 0.1881, 0.5095], ["O", "8f", 0.1805, 0.1962, 0.8066]], "relaxed_in": "r²SCAN+U+rVV10 (U = 1.7 eV on Mn)", "starting_structure": "a measured one from the Crystallography Open Database"}, "ground_state": {"method": "r²SCAN+U+rVV10", "program": "dft", "energy_above_hull_meV_per_atom": 43, "magnetic_order": "antiferromagnetic"}, "notes_on_the_results": {"notes": ["They are fitted to E = −Σ J e·e over pairs of unit vectors, so a positive J favours parallel spins. There are 7 couplings, out to 8.6 Å, which take in those of longer bonds. Of the couplings, 1 is too small to tell from none, and taken as none. The fit has no separate term for 2 bonds within that reach, the shortest at 8.64 Å, so their couplings are either missing or taken in by others. The fit misses the energies by 0.00 meV per spin, where those energies span 5.0 meV per spin.", "All of one atom's couplings add up to: Mn +5.03 meV. In such a sum each counts as positive where it favours this order. In the model, parallel spins lie 5.0 meV per spin above this order, with the structure held.", "Cooled in UppASD, the model ends in another collinear order, 0.01 meV per spin below this order. That gain is 0.4% of the cooled state's energy. In that state the Mn–Mn pairs at 6.48 Å that are parallel in this order have a mean cosine of −1.00, and the Mn–Mn pairs at 8.32 Å that are opposed in this order have a mean cosine of +1.00.", "In a classical Monte Carlo (UppASD) the cooled state orders at 3.5 K, against 20 K in mean field. That state isn't the collinear order that was calculated, but is nearly level with it and has no net moment either, so its temperatures are taken for the crystal's. In one direction its order has next to no stiffness, since its layers or chains are hardly coupled or since couplings cancel, and a lone layer or chain of such spins never quite orders. So the Monte Carlo's figure is only an estimate: the temperature at which the order spreads across the finite sample that was simulated, or across one of its layers. Whether and where the real crystal orders would depend on its anisotropy and on quantum fluctuations, which are left out.", "The remaining notes are on the crystal's structure and ground state.", "Its volume ends 6% smaller than in the measured structure from which it began. The calculation leaves out thermal and zero-point expansion."]}, "run_times": {"this_property": ["r²SCAN+U+rVV10 single point, 14 runs (spin-polarised): from 20 s (64 atoms, 16 k-points) to 31 s (128 atoms, 8 k-points) on 16 vCPUs, summing to 6.1 min.", "UppASD, classical Heisenberg Monte Carlo temperature scan with the model's ground state (4 spins and 32 couplings per cell, supercells of some thousands of spins): 37 s on 16 vCPUs (AMD EPYC).", "Together these used 1.8 vCPU-hours."]}}